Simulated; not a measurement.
{"formula": "Y8GeP3Se4", "space_group": "R-3m", "property": "plasma frequency and Fermi velocity", "method": {"name": "r²SCAN", "program": "The DFT code and BoltzTraP2 26.3.1", "known_error": "In our tests on 28 metals, its plasma frequencies missed the measured ones by 13% in the median and were mostly too high, most of all in the magnets Fe and FeSn, at 1.7 and 2.6 times the measured."}, "notes": ["BoltzTraP2 interpolated the bands from 417 irreducible k-points. The sums over the Fermi surface are at 300 K, without spin–orbit coupling. The plasma frequency is Drude's, unscreened. All electrons are taken to have one mean free path λ, which isn't calculated. Correlations that make electrons heavier are left out."], "structure": {"cell": {"a": 8.108, "c": 20.09}, "sites": [["Y", "6c", 0, 0, 0.257], ["Y", "18h", 0.166, 0.834, 0.5893], ["Ge", "3a", 0, 0, 0], ["P", "9e", 0.5, 0, 0], ["Se", "3b", 0, 0, 0.5], ["Se", "9d", 0.5, 0, 0.5]], "relaxed_in": "r²SCAN", "starting_structure": "a calculated one from the Alexandria database"}, "values": {"plasma_frequency_eV": 4.23, "rms_fermi_velocity_1e5_m_per_s": 7.4, "resistivity_times_mean_free_path_1e-16_ohm_m2": 21.1, "lowest_plasma_frequency_eV": 3.77, "highest_plasma_frequency_eV": 4.44, "resistivity_times_mean_free_path_along_best_axis_1e-16_ohm_m2": 19.6, "resistivity_times_mean_free_path_along_worst_axis_1e-16_ohm_m2": 25.0}, "ground_state": {"method": "r²SCAN", "program": "dft", "energy_above_hull_meV_per_atom": 0, "magnetic_order": "none"}, "notes_on_the_results": {"notes": ["The plasma frequency is 4.44 eV in the ab plane and 3.77 along c, with a root mean square of 4.23. On their own k-mesh, these sums have 0.30 states per eV and atom at the Fermi level.", "The resistivity times λ is 19.6 × 10⁻¹⁶ Ω m² in the ab plane and 25.0 along c, with a harmonic mean of 21.1."]}, "run_times": {"this_property": ["r²SCAN single point with band energies, 7 runs (16 atoms, 5×5×5 k-mesh): from 10 s (bands at 32 k-points) to 34 s (bands at 320 k-points) on 16 vCPUs (AMD EPYC), summing to 2.7 min.", "BoltzTraP2, band interpolation and Boltzmann transport, 4 runs (16 atoms, 5 bands): from 4 s (32 irreducible k-points) to 4 s (417 irreducible k-points) on 4 vCPUs (AMD EPYC), summing to 16 s.", "Together these used 45 vCPU-minutes."]}}